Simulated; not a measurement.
{"formula": "V(C4O4)F·2H2O", "space_group": "P2_1/c", "property": "band gap and magnetic moments under pressure", "method": {"name": "r²SCAN+U+rVV10 (U = 1 eV on V), from cells of slightly less and more volume with the shape and atoms relaxed, at 0 K", "program": "dft", "known_error": "In our tests of r²SCAN on nine mostly stiff crystals without moments, the gap's dE/d ln V was on average 1.0 eV from the measured one and its dE/dP 7 meV per GPa, though a soft crystal's error per GPa can be many times that, and those tests say nothing of a magnet's slopes."}, "notes": ["Its molecules, chains or layers are only weakly bound to one another, so the modulus, and any slope per GPa, is rough.", "The remaining notes are on the crystal's structure and ground state.", "In our tests on oxides, the gap in r²SCAN with a U missed measured ones by 0.5 eV on average, and was about as often too wide as too narrow.", "r²SCAN+U+rVV10 can choose the wrong magnetic order, or give one to a crystal that really has none."], "caution": "Some of these results are doubtful; see the notes after them.", "values": {"gap_slope_with_pressure_meV_per_GPa": 21.6, "gap_slope_with_log_volume_eV": -0.5, "least_direct_gap_slope_with_log_volume_eV": -0.69, "log_moment_slope_with_log_volume": 0.04, "hydrostatic_bulk_modulus_GPa": 23.1}, "structure": {"cell": {"a": 3.851, "b": 10.962, "c": 7.758, "beta": 103.7}, "sites": [["V", "2a", 0, 0, 0], ["H", "4e", 0.1341, 0.2326, 0.9864], ["H", "4e", 0.2139, 0.7016, 0.6849], ["C", "4e", 0.3269, 0.028, 0.3845], ["C", "4e", 0.4718, 0.0842, 0.5573], ["O", "4e", 0.0338, 0.6704, 0.5822], ["O", "4e", 0.1121, 0.067, 0.248], ["O", "4e", 0.434, 0.1862, 0.6223], ["F", "2b", 0.5, 0, 0]], "relaxed_in": "r²SCAN+U+rVV10 (U = 1 eV on V)", "starting_structure": "a measured one from the Crystallography Open Database"}, "ground_state": {"method": "r²SCAN+U+rVV10", "program": "dft", "energy_above_hull_meV_per_atom": 180, "band_gap_eV": 1.59, "magnetic_order": "antiferromagnetic"}, "notes_on_the_results": {"notes": ["With 2% less and more volume (steps of 0.02 in ln V), and the shape and atoms relaxed, in the same magnetic order, the pressure changes by +0.49 and −0.43 GPa, which is a bulk modulus of 23.1 GPa. Each 1% of volume changes a by 0.07%, b by 0.38% and c by 0.81%, and the angles too.", "The r²SCAN+U+rVV10 gap changes by +9 meV when squeezed and by −11 meV when stretched, so dE/d ln V is −0.50 eV and dE/dP is 21.6 meV per GPa.", "The least direct gap changes by +13 meV when squeezed and by −14 meV when stretched, so its dE/d ln V is −0.69 eV and its dE/dP is 30.0 meV per GPa.", "The integral of the spin density's size, which is 0.13 μB per atom, changes by −0.07% when squeezed and by +0.08% when stretched, so d ln m/d ln V is 0.04.", "A slope of under 1 eV in the volume is within the method's error, so even its sign is unsure."]}, "run_times": {"this_property": ["r²SCAN+U+rVV10 relaxation in a fixed cell, 7 runs (64 atoms, 60 k-points, spin-polarised): from 84 s (2 steps) to 4.0 min (8 steps) on 16 vCPUs (AMD EPYC), summing to 21 min.", "r²SCAN+U+rVV10 single point with band energies, 3 runs (64 atoms, 60 k-points, bands at 40 k-points, spin-polarised): 55 to 57 s each on 16 vCPUs (AMD EPYC), summing to 2.8 min.", "Together these used 6.4 vCPU-hours."]}}